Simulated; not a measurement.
{"formula": "Sr2FePdO6", "space_group": "R-3", "property": "Raman spectrum", "method": {"name": "harmonic modes at Γ, from force constants by displacements in r²SCAN+U", "program": "The DFT code, with our own scripts for the modes and their symmetries", "known_error": "In our tests on 8 metals, half of 23 measured Raman lines were met within 2.1%, but three were 13 to 15% off."}, "notes": ["Only a few kinds of bond are examined in naming a mode's motion, so it may also stretch others.", "The lines' areas aren't calculated.", "Scattering by magnons is left out.", "The k-points can move a metal's low modes far: in our tests a denser mesh raised one by half in one metal, and made a large imaginary one real in another.", "The remaining notes are on the crystal's structure and ground state.", "r²SCAN+U can choose the wrong magnetic order, or give one to a crystal that really has none."], "caution": "Some of these results are doubtful; see the notes after them.", "structure": {"cell": {"a": 5.573, "c": 13.441}, "sites": [["Sr", "6c", 0, 0, 0.2501], ["Fe", "3a", 0, 0, 0], ["Pd", "3b", 0, 0, 0.5], ["O", "18f", 0.0013, 0.4569, 0.7493]], "relaxed_in": "r²SCAN+U (U = 2.5 eV on Fe)", "starting_structure": "a calculated one from the Alexandria database"}, "values": {"lines_allowed_by_symmetry": 8, "strongest_line_cm-1": null, "strongest_line_percent_of_area": null, "strongest_line_efficiency_1e-9_per_cm_per_sr": null, "total_efficiency_1e-9_per_cm_per_sr": null, "lines": [{"frequency_cm-1": 57, "symmetry": "Eg", "kinetic_energy_and_motion": "O 93%"}, {"frequency_cm-1": 133, "symmetry": "Ag", "kinetic_energy_and_motion": "Sr 100%"}, {"frequency_cm-1": 158, "symmetry": "Eg", "kinetic_energy_and_motion": "Sr 93%"}, {"frequency_cm-1": 184, "symmetry": "Ag", "kinetic_energy_and_motion": "O 100%"}, {"frequency_cm-1": 339, "symmetry": "Ag", "kinetic_energy_and_motion": "O 100%"}, {"frequency_cm-1": 372, "symmetry": "Eg", "kinetic_energy_and_motion": "O 100%"}, {"frequency_cm-1": 515, "symmetry": "Eg", "kinetic_energy_and_motion": "O 100%; stretches Pd–O and Fe–O"}, {"frequency_cm-1": 613, "symmetry": "Ag", "kinetic_energy_and_motion": "O 100%; stretches Pd–O and Fe–O"}], "optical_modes_by_where_symmetry_allows_them": {"Raman": "4Ag + 4Eg", "infrared": "5Au + 5Eu"}}, "ground_state": {"method": "r²SCAN+U", "program": "dft", "energy_above_hull_meV_per_atom": 37, "magnetic_order": "ferrimagnetic"}, "notes_on_the_results": {"notes": ["In r²SCAN+U the crystal has no gap, so any laser would be in resonance.", "A separate calculation of its harmonic spectrum, by frozen waves, found no imaginary mode at its own wavevectors.", "The remaining notes are on the crystal's structure and ground state.", "In its magnetic order, a distortion shifts atoms by up to 0.02 Å, which is averaged out in the structure that is given.", "The crystal comes out as a metal with its U, which suits insulators: a U favours moments, and an order of charges or orbitals that would open a gap can be missed."]}, "run_times": {"this_property": ["r²SCAN+U finite-difference Γ-point phonons with their ground state (20 atoms, 392 k-points, spin-polarised): 39 min on 16 vCPUs (AMD EPYC)."]}}